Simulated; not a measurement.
{"reaction": "AlEt3(C2H4) → AlEt3 + C2H4", "what": "Loss of C2H4 from triethyl(ethylene)aluminium as a neutral molecule, in the gas", "ligands": {"Et": "ethyl", "C2H4": "ethylene"}, "about": "Each species is calculated as one uncharged molecule in vacuum, in its lowest form found, whatever its form in a real solid, liquid or vapour. Molecules are chosen to fill series, and some have never been made.", "series": ["Loss of L from AlEt3L as a neutral molecule, in the gas", "Loss of C2H4 from Al(C2H4)Z3 as a neutral molecule, in the gas"], "method": {"program": "The DFT code, in Gaussian basis sets, with all electrons and scalar relativity (X2C).", "structures": "Shapes, conformers and spins were searched with the learned potential OrbMol-v2. The lowest few of each spin were then relaxed in PBE0-D3(BJ), which also gave the harmonic vibrations. That used x2c-TZVPPall on C and H, and the energies' basis on other atoms.", "energies": "Single points on those structures, each with a search for lower electronic states, in x2c-TZVPPall (quadruple zeta from K on) with added diffuse functions, and with no counterpoise correction. Open shells are unrestricted, and so is a singlet where that lowers it. Each species has the spin that is lowest in ωB97M-V, which is the main method. ωB97M(2) is a double hybrid.", "CCSD(T)": "On restricted Hartree–Fock orbitals, in x2c-TZVPPall, plus MP2's change on going to x2c-QZVPPall with added diffuse functions. Hf to Hg instead have cc-pwCVTZ-PP and cc-pwCVQZ-PP, with core potentials. The valence is correlated, with any shells just under it, and the rest is frozen. It isn't extrapolated to a complete basis.", "thermal_terms": "An ideal gas at 1 bar, of rigid rotors with PBE0-D3(BJ)'s unscaled harmonic vibrations. The entropy of modes under about 100 cm⁻¹ is damped by Grimme's formula. Only one conformer counts, so entropies and free energies of floppy molecules are rough. All the methods share these terms, and the spin–orbit shift.", "charges_and_bond_orders": "Intrinsic charges and spin populations come from the DFT code's own form of intrinsic atomic orbitals, and bond orders are Wiberg–Mayer indices in similar orbitals.", "spin_orbit_coupling": "Only degenerate radicals' first-order lowering is counted, from their PBE0 orbitals, or for a free atom from the DFT code's built-in PBE atom."}, "check_against_measurements": "On 25 measured binding enthalpies of neutral ligands (mostly CO on transition metals, and amines and ethers on group 13), ωB97M-V is off by a mean of 13 kJ/mol (12%), and misses the marks that were set beforehand. Its changes between like molecules are 52% off, and 23 of the 27 clear ones have the right sign. The other methods' mean errors are PBE0-D3(BJ) 14% (a miss), r²SCAN-D4 17% (a miss), ωB97M(2) 27% (a miss), CCSD(T) 9.9% on 18. CCSD(T)'s leaves out 2 cases with a free Cu atom or opposed spins, withheld by a rule made after this check showed that such values can be far off.", "check_of_the_search": "Of 139 random reactions that were searched again, with 2.5 times the effort and other random starts, 0 of 263 species and 2 of 32 saddles came out over 4 kJ/mol lower. The largest fall in a barrier was 41 kJ/mol (13%). The reaction enthalpies moved by a mean of 0.1 kJ/mol (0.04%). That leaves out 1 whose repeat hadn't ended.", "products_less_reactants": {"enthalpy_at_298_K_kJ_per_mol": {"ωB97M-V": 36.3, "PBE0-D3(BJ)": 38.3, "r²SCAN-D4": 38.1, "ωB97M(2)": 32.7, "CCSD(T)": 32.6}, "agreement": "The 5 values agree on its sign. They span 6 kJ/mol, or 16% of ωB97M-V's.", "its_parts_kJ_per_mol": {"ωB97M-V electronic energy": 43.0, "spin–orbit shift": 0.0, "PBE0-D3(BJ) zero-point energy": -7.9, "heating to 298 K": 1.1}, "PBE0-D3(BJ)_entropy_at_298_K_J_per_mol_K": 147, "ωB97M-V_Gibbs_energy_at_1_bar_kJ_per_mol": {"298 K": -7, "500 K": -37, "700 K": -65}, "D3(BJ)_dispersion's_part_of_PBE0's_value_kJ_per_mol": 18.9}, "the_broken_bond_in_PBE0-D3(BJ)": {"ligand": "C2H4", "binds": "not bonded to the centre", "distances_Å": {"Al–C": [2.602, 2.609]}, "sum_of_those_bonds'_orders": 0.27, "ligand's_intrinsic_charge_e": 0.13, "ligand's_Bader_charge_e": 0.0, "electronic_energy_to_part_the_unrelaxed_fragments_kJ_per_mol": 59, "their_relaxation_afterwards_kJ_per_mol": {"the rest": -14, "the ligand": 0}}, "ceilings_on_the_rate": {"method": "A rough ceiling, as no path was searched: the equilibrium constant, times the rate at which the two products would rejoin if every collision of hard spheres 5 Å across did so, and at most kT/h. A barrier to rejoining, a change of spin or the need to line up makes the real rate lower, perhaps by powers of ten. It's the forward rate alone, in the high-pressure limit, so a small molecule at a reactor's pressure can be far slower, and a surface far faster. The rates aren't checked against measurements, and an error of 10 kJ/mol changes one 8-fold at 300 °C. The methods share their entropies, whose error can be tenfold too, and isn't in the spread.", "200 °C": "In every method it's at the cap that kT/h sets, 10^13.0 per s, so the energies don't limit it.", "300 °C": "In every method it's at the cap that kT/h sets, 10^13.1 per s, so the energies don't limit it.", "400 °C": "In every method it's at the cap that kT/h sets, 10^13.1 per s, so the energies don't limit it."}, "species": [{"species": "AlEt3(C2H4)", "name": "triethyl(ethylene)aluminium", "formula": "C8H19Al", "spin": "singlet", "starts_relaxed": {"by the learned potential": 56, "by DFT, until clearly higher": 3}, "in_PBE0-D3(BJ)": {"bonds_to_the_centre": [{"ligand": "Et", "count": 3, "distances_Å": {"Al–C": 1.986}, "bond_order": 0.78, "relaxed_force_constant_N_per_m": 199, "ligand's_intrinsic_charge_e": -0.38}, {"ligand": "C2H4", "count": 1, "binds": "not bonded to the centre", "distances_Å": {"Al–C": [2.602, 2.609]}, "sum_of_those_bonds'_orders": 0.27, "ligand's_intrinsic_charge_e": 0.13}], "angles_degrees": {"C–Al–C": [116, 117, 121]}, "centre's_charge_e": {"intrinsic": 1.04, "Bader": 2.29}, "dipole_moment_D": 2.08, "highest_filled_level_eV": -6.62, "orbital_gap_eV": 5.52, "zero_point_energy_kJ_per_mol": 648.6, "entropy_at_298_K_J_per_mol_K": 510, "strongest_harmonic_infrared_bands_[cm⁻¹,km/mol]": [[659, 157], [1014, 101], [3019, 155], [3073, 115], [3094, 132]], "atoms_Å": "Al 0.000 0.000 0.000; C 1.924 1.393 -1.627; C 1.807 0.793 -0.222; H 1.775 0.636 -2.403; H 2.902 1.848 -1.811; H 1.176 2.173 -1.798; H 2.594 0.045 -0.081; H 1.996 1.572 0.525; C 0.807 -2.716 -0.861; C -0.330 -1.700 -0.955; H 0.989 -3.031 0.173; H 0.615 -3.627 -1.435; H 1.748 -2.298 -1.227; H -0.499 -1.446 -2.010; H -1.272 -2.153 -0.625; C -1.192 2.296 1.452; C -1.484 1.253 0.375; H -1.009 1.835 2.429; H -2.013 3.006 1.593; H -0.300 2.881 1.213; H -2.400 0.703 0.619; H -1.711 1.766 -0.569; C 0.883 -0.688 2.349; C -0.352 -1.187 2.297; H 1.744 -1.269 2.040; H 1.078 0.308 2.729; H -0.541 -2.193 1.941; H -1.209 -0.613 2.630"}}, {"species": "AlEt3", "name": "triethylaluminium", "formula": "C6H15Al", "spin": "singlet", "starts_relaxed": {"by the learned potential": 32, "by DFT, until clearly higher": 3}, "in_PBE0-D3(BJ)": {"bonds_to_the_centre": [{"ligand": "Et", "count": 3, "distances_Å": {"Al–C": 1.967}, "bond_order": 0.82, "relaxed_force_constant_N_per_m": 216, "ligand's_intrinsic_charge_e": -0.37}], "angles_degrees": {"C–Al–C": [120]}, "centre's_charge_e": {"intrinsic": 1.12, "Bader": 2.27}, "dipole_moment_D": 0.02, "highest_filled_level_eV": -6.91, "orbital_gap_eV": 6.44, "zero_point_energy_kJ_per_mol": 506.6, "entropy_at_298_K_J_per_mol_K": 437, "strongest_harmonic_infrared_bands_[cm⁻¹,km/mol]": [[652, 193], [3007, 70], [3030, 155], [3090, 109], [3102, 104]], "atoms_Å": "Al 0.000 0.000 0.000; C 2.726 -1.173 0.277; C 1.542 -1.016 -0.677; H 3.141 -0.205 0.565; H 2.434 -1.675 1.203; H 3.542 -1.755 -0.160; H 1.177 -2.004 -0.990; H 1.870 -0.548 -1.614; C -1.163 1.589 2.236; C 0.007 0.689 1.842; H -1.109 1.916 3.279; H -2.123 1.083 2.108; H -1.203 2.491 1.620; H 0.057 -0.178 2.516; H 0.959 1.208 2.010; C -1.438 -0.164 -2.606; C -1.563 0.302 -1.155; H -1.220 -1.233 -2.669; H -2.350 0.013 -3.183; H -0.625 0.350 -3.125; H -2.421 -0.189 -0.676; H -1.816 1.369 -1.119"}}, {"species": "C2H4", "name": "ethylene", "formula": "C2H4", "smiles": "C=C", "spin": "singlet"}], "notes_on_the_results": {"remarks": ["In the lowest form found, C2H4 is only loosely held, over 1.3 times the sum of the covalent radii from the centre."]}, "run_times": ["search over shapes, conformers and spins, with the learned potential OrbMol-v2, 3 runs (6 to 28 atoms): 14 to 325 s each on 4 vCPUs (AMD EPYC).", "PBE0-D3(BJ) relaxations and vibrations, in the DFT code, 2 runs (22 to 28 atoms): 84 to 241 s each on 8 vCPUs (AMD EPYC).", "single points in four functionals, with PBE0's charges and bond orders, in the DFT code, 2 runs (22 to 28 atoms): 69 to 200 s each on 8 vCPUs (AMD EPYC).", "PBE0-D3(BJ) relaxations and vibrations, in the DFT code (6 atoms): 10 s on 4 vCPUs (AMD EPYC).", "single points in four functionals, with PBE0's charges and bond orders, in the DFT code (6 atoms): 17 s on 4 vCPUs (AMD EPYC).", "CCSD(T) in a triple-zeta basis, and MP2 in a quadruple-zeta one, in the DFT code (28 atoms): 696 s on 32 vCPUs (AMD EPYC).", "CCSD(T) in a triple-zeta basis, and MP2 in a quadruple-zeta one, in the DFT code (22 atoms): 281 s on 16 vCPUs (AMD EPYC).", "CCSD(T) in a triple-zeta basis, and MP2 in a quadruple-zeta one, in the DFT code (6 atoms): 5 s on 4 vCPUs (AMD EPYC).", "PBE0-D3(BJ) single points of the two unrelaxed fragments, in the DFT code (22 atoms): 10 s on 8 vCPUs (AMD EPYC)."]}